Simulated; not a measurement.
{"formula": "Y2Rh5SiB2", "space_group": "P4/mbm", "property": "plasma frequency and Fermi velocity", "method": {"name": "r²SCAN", "program": "The DFT code and BoltzTraP2 26.3.1", "known_error": "In our tests on 28 metals, its plasma frequencies missed the measured ones by 13% in the median and were mostly too high, most of all in the magnets Fe and FeSn, at 1.7 and 2.6 times the measured."}, "notes": ["BoltzTraP2 interpolated the bands from 210 irreducible k-points. The sums over the Fermi surface are at 300 K, without spin–orbit coupling. The plasma frequency is Drude's, unscreened. All electrons are taken to have one mean free path λ, which isn't calculated. Correlations that make electrons heavier are left out."], "caution": "Some of these results are doubtful; see the notes after them.", "values": {"plasma_frequency_eV": 3.23, "rms_fermi_velocity_1e5_m_per_s": 5.49, "resistivity_times_mean_free_path_1e-16_ohm_m2": 26.7, "lowest_plasma_frequency_eV": 1.38, "highest_plasma_frequency_eV": 5.24, "resistivity_times_mean_free_path_along_best_axis_1e-16_ohm_m2": 10.4, "resistivity_times_mean_free_path_along_worst_axis_1e-16_ohm_m2": 124}, "structure": {"cell": {"a": 9.308, "c": 3.204}, "sites": [["Y", "4g", 0.1759, 0.6759, 0], ["Rh", "2c", 0, 0.5, 0.5], ["Rh", "8j", 0.069, 0.215, 0.5], ["Si", "2a", 0, 0, 0], ["B", "4g", 0.3783, 0.8783, 0]], "relaxed_in": "r²SCAN", "starting_structure": "a calculated one from the Alexandria database"}, "ground_state": {"method": "r²SCAN", "program": "dft", "energy_above_hull_meV_per_atom": 42, "magnetic_order": "none"}, "notes_on_the_results": {"notes": ["The plasma frequency is 1.38 eV in the ab plane and 5.24 along c, with a root mean square of 3.23. On their own k-mesh, these sums have 0.18 states per eV and atom at the Fermi level.", "The resistivity times λ is 124 × 10⁻¹⁶ Ω m² in the ab plane and 10.4 along c, with a harmonic mean of 26.7.", "Its free electrons move almost only along one direction. Such a metal often opens a gap by a Peierls distortion, which needs a larger cell or less symmetry than the relaxation allows."]}, "run_times": {"this_property": ["r²SCAN single point with band energies, 5 runs (20 atoms, 162 k-points): from 24 s (bands at 210 k-points) to 62 s (bands at 320 k-points) on 16 vCPUs (Intel Xeon), summing to 3.2 min.", "BoltzTraP2, band interpolation and Boltzmann transport, 3 runs (20 atoms, 11 bands): from 3 s (42 irreducible k-points) to 4 s (210 irreducible k-points) on 4 vCPUs (Intel Xeon), summing to 10 s.", "Together these used 52 vCPU-minutes."]}}